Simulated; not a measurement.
{"material": "Ge/AlAs₀.₅₆₂₅P₀.₄₃₇₅ on Ge(110)", "family": "junctions between semiconductors of different families", "design": {"substrate": "Ge", "face": "110", "first": "Ge", "second": "AlAs0.5625P0.4375"}, "junction": "Ge/AlAs₀.₅₆₂₅P₀.₄₃₇₅ on Ge(110)", "substrate": "Ge", "face": "110", "method": "VASP. Each layer is strained to the substrate's lattice and relaxed in r²SCAN+rVV10. Its band edges are HSE06's, plus the shift that spin–orbit coupling gives the valence edge in r²SCAN. A superlattice of the two, relaxed in r²SCAN, lines them up. An alloy's conduction edge is the centre of its lowest unfolded valley. Its valence edge comes from the centre of its cell's three top levels, split again by the standard three-band formula, with its parents' calculated splitting under this strain and the cell's own strength of spin–orbit coupling.", "check_against_measurements": {"summary": "Against 14 measured junctions between families, the barrier for holes missed by 0.38 eV on average and by up to 0.75. Ten have germanium or its tin alloy as one side, six of them from one laboratory, and all ten steps came out too large in size. Only two join a III–V to a II–VI, and both came out about 0.2 eV too small. The other two, with silicon and copper chloride, came out 0.6 eV too small, and silicon-rich layers were left out of these rules after that was seen. Ten were measured on (001), where the offset depends on the interface's make-up, and all were calculated on (110). Barriers for electrons missed by 0.34 on average, their changes were no better than predicting none, and the gaps weren't scored.", "properties": {"barrier for holes": {"bar": "missed, with values 0.38 eV off on average against a bar of 0.34, though its error in a change is 0.17 where predicting no change has 0.49", "least_change_taken_as_resolved": "0.65 eV"}}, "failed": {"barrier for electrons": "an error in a change of 0.34 eV, against a bar of 0.17 and 0.33 for predicting no change"}}, "limits": "The atoms are at rest and the interfaces abrupt. Each layer is taken as coherent and uniform, whether or not it could be grown so. This method's gaps are mostly too small, by up to about 0.3 eV in cubic III–V compounds, 0.5 in cubic II–VI ones and 0.9 in ZnO, so it can close a narrow gap that is really open. Real interfaces between families mix and dope each other, which is left out. Against the centre of the top levels in cells of 256 atoms, in r²SCAN without spin–orbit coupling, an alloy's valence edge was mostly within 0.04 eV, but up to 0.12 too low in alloys of very unlike anions, whose highest, partly localised level lay up to 0.18 above it. The small cell also mixes the valleys, so the conduction edge can lie 0.3 eV above the cell's lowest level, and is then uncertain by about 0.1.", "definition": "A barrier is the step in energy that a carrier meets in passing from the first layer into the second, as the mean of the superlattice's two interfaces. For electrons it is the second layer's conduction edge less the first's, and for holes the first layer's valence edge less the second's.", "barriers_eV": {"HSE06": {"electrons": -0.124, "holes": 1.339}, "HSE06 with spin–orbit coupling": {"electrons": -0.124, "holes": 1.398}}, "alignment_as_calculated": "of type II, with electrons in the second layer and holes in the first, whose edges lie 0.59 eV apart (within the method's error of touching), though its smaller barrier is near enough to zero for the method's error to change the type", "first_layer": {"material": "Ge", "cell": "four atoms", "unstrained_a_by_Vegards_law_A": 5.65, "mean_strain_in_plane_percent": 0.0, "strain_along_growth_axis_percent": -0.0, "mean_tensile_stress_in_plane_GPa": -0.1, "mean_bond_lengths_A": {"Ge–Ge": 2.447}, "band_gap_eV": {"HSE06": 0.812, "HSE06 with spin–orbit coupling": 0.716}, "HSE06_valleys_above_conduction_edge_eV": {"L": [-0.0, -0.0, 0.0, 0.0], "Γ": [0.09], "Δ": [0.24, 0.24, 0.24], "X": [0.44, 0.44, 0.44]}, "r2SCAN_splitting_of_top_two_valence_bands_eV": 0.0, "structure_before_relaxing": {"cell_A": [[3.995, 0.0, 0.0], [0.0, 5.65, 0.0], [0.0, 0.0, 3.995]], "symbols": ["Ge", "Ge", "Ge", "Ge"], "positions_A": [[0.0, 0.0, 0.999], [0.0, 1.412, 2.996], [1.998, 2.825, 2.996], [1.998, 4.238, 0.999]]}, "structure_after_relaxing": {"cell_A": [[3.995, 0.0, 0.0], [0.0, 5.65, 0.0], [0.0, 0.0, 3.995]], "symbols": ["Ge", "Ge", "Ge", "Ge"], "positions_A": [[0.0, 0.0, 0.999], [0.0, 1.412, 2.996], [1.998, 2.825, 2.996], [1.998, 4.238, 0.999]]}}, "second_layer": {"material": "AlAs0.5625P0.4375", "cell": "one special quasirandom structure of 32 atoms", "unstrained_a_by_Vegards_law_A": 5.577, "mean_strain_in_plane_percent": 1.31, "strain_along_growth_axis_percent": -0.77, "mean_tensile_stress_in_plane_GPa": 2.3, "mean_bond_lengths_A": {"Al–As": 2.459, "Al–P": 2.394}, "band_gap_eV": {"HSE06": 2.027, "HSE06 with spin–orbit coupling": 1.99}, "HSE06_valleys_above_conduction_edge_eV": {"X": [0.0, 0.0, 0.03], "Δ": [0.15, 0.15, 0.17], "L": [0.86, 0.86, 1.04, 1.04], "Γ": [1.09]}, "splitting_of_top_two_valence_bands_from_its_parents_under_this_strain_eV": 0.12, "small_cells_own_highest_level_above_the_valence_edge_eV": 0.007, "structure_before_relaxing": {"cell_A": [[7.99, 0.0, 0.0], [0.0, 11.3, 0.0], [0.0, 0.0, 7.826]], "symbols": ["Al", "As", "Al", "As", "Al", "P", "Al", "As", "Al", "As", "Al", "As", "Al", "P", "Al", "P", "Al", "As", "Al", "As", "Al", "As", "Al", "P", "Al", "As", "Al", "P", "Al", "P", "Al", "P"], "positions_A": [[0.0, 0.0, 0.978], [0.0, 1.412, 2.935], [1.998, 2.825, 2.935], [1.998, 4.238, 0.978], [0.0, 0.0, 4.891], [0.0, 1.412, 6.848], [1.998, 2.825, 6.848], [1.998, 4.238, 4.891], [0.0, 5.65, 0.978], [0.0, 7.062, 2.935], [1.998, 8.475, 2.935], [1.998, 9.888, 0.978], [0.0, 5.65, 4.891], [0.0, 7.062, 6.848], [1.998, 8.475, 6.848], [1.998, 9.888, 4.891], [3.995, 0.0, 0.978], [3.995, 1.412, 2.935], [5.993, 2.825, 2.935], [5.993, 4.238, 0.978], [3.995, 0.0, 4.891], [3.995, 1.412, 6.848], [5.993, 2.825, 6.848], [5.993, 4.238, 4.891], [3.995, 5.65, 0.978], [3.995, 7.062, 2.935], [5.993, 8.475, 2.935], [5.993, 9.888, 0.978], [3.995, 5.65, 4.891], [3.995, 7.062, 6.848], [5.993, 8.475, 6.848], [5.993, 9.888, 4.891]]}, "structure_after_relaxing": {"cell_A": [[7.99, 0.0, 0.0], [0.0, 11.3, 0.0], [0.0, 0.0, 7.826]], "symbols": ["Al", "As", "Al", "As", "Al", "P", "Al", "As", "Al", "As", "Al", "As", "Al", "P", "Al", "P", "Al", "As", "Al", "As", "Al", "As", "Al", "P", "Al", "As", "Al", "P", "Al", "P", "Al", "P"], "positions_A": [[-0.049, -0.01, 0.931], [-0.015, 1.396, 2.949], [1.996, 2.815, 2.936], [1.991, 4.258, 0.956], [-0.003, -0.054, 4.938], [-0.016, 1.394, 6.832], [1.953, 2.761, 6.845], [1.991, 4.259, 4.912], [-0.002, 5.7, 0.933], [-0.015, 7.093, 2.949], [1.991, 8.503, 2.984], [1.99, 9.884, 0.957], [-0.048, 5.655, 4.935], [-0.014, 7.095, 6.832], [1.997, 8.424, 6.802], [1.99, 9.883, 4.916], [4.045, -0.046, 0.969], [4.011, 1.396, 2.95], [5.995, 2.861, 2.984], [5.999, 4.256, 0.958], [3.997, -0.09, 4.902], [4.009, 1.4, 6.834], [6.035, 2.806, 6.802], [6.0, 4.257, 4.915], [3.997, 5.691, 0.927], [4.01, 7.093, 2.949], [6.0, 8.547, 2.937], [6.001, 9.881, 0.955], [4.044, 5.646, 4.942], [4.01, 7.095, 6.832], [5.993, 8.467, 6.844], [6.0, 9.883, 4.914]]}}, "superlattice_before_relaxing": {"cell_A": [[7.99, 0.0, 0.0], [0.0, 11.3, 0.0], [0.0, 0.0, 31.633]], "symbols": ["Ge", "Ge", "Ge", "Ge", "Ge", "Ge", "Ge", "Ge", "Ge", "Ge", "Ge", "Ge", "Ge", "Ge", "Ge", "Ge", "Ge", "Ge", "Ge", "Ge", "Ge", "Ge", "Ge", "Ge", "Ge", "Ge", "Ge", "Ge", "Ge", "Ge", "Ge", "Ge", "Ge", "Ge", "Ge", "Ge", "Ge", "Ge", "Ge", "Ge", "Ge", "Ge", "Ge", "Ge", "Ge", "Ge", "Ge", "Ge", "Ge", "Ge", "Ge", "Ge", "Ge", "Ge", "Ge", "Ge", "Ge", "Ge", "Ge", "Ge", "Ge", "Ge", "Ge", "Ge", "Al", "As", "Al", "As", "Al", "P", "Al", "As", "Al", "As", "Al", "As", "Al", "P", "Al", "P", "Al", "As", "Al", "As", "Al", "As", "Al", "P", "Al", "As", "Al", "P", "Al", "P", "Al", "P", "Al", "As", "Al", "As", "Al", "P", "Al", "As", "Al", "As", "Al", "As", "Al", "P", "Al", "P", "Al", "As", "Al", "As", "Al", "As", "Al", "P", "Al", "As", "Al", "P", "Al", "P", "Al", "P"], "positions_A": [[7.99, 0.0, 0.999], [7.99, 1.412, 2.996], [1.998, 2.825, 2.996], [1.998, 4.238, 0.999], [7.99, 0.0, 4.994], [7.99, 1.412, 6.992], [1.998, 2.825, 6.992], [1.998, 4.238, 4.994], [7.99, 0.0, 8.989], [7.99, 1.412, 10.987], [1.998, 2.825, 10.987], [1.998, 4.238, 8.989], [7.99, 0.0, 12.984], [7.99, 1.412, 14.982], [1.998, 2.825, 14.982], [1.998, 4.238, 12.984], [7.99, 5.65, 0.999], [7.99, 7.062, 2.996], [1.998, 8.475, 2.996], [1.998, 9.888, 0.999], [7.99, 5.65, 4.994], [7.99, 7.062, 6.992], [1.998, 8.475, 6.992], [1.998, 9.888, 4.994], [7.99, 5.65, 8.989], [7.99, 7.062, 10.987], [1.998, 8.475, 10.987], [1.998, 9.888, 8.989], [7.99, 5.65, 12.984], [7.99, 7.062, 14.982], [1.998, 8.475, 14.982], [1.998, 9.888, 12.984], [3.995, 0.0, 0.999], [3.995, 1.412, 2.996], [5.993, 2.825, 2.996], [5.993, 4.238, 0.999], [3.995, 0.0, 4.994], [3.995, 1.412, 6.992], [5.993, 2.825, 6.992], [5.993, 4.238, 4.994], [3.995, 0.0, 8.989], [3.995, 1.412, 10.987], [5.993, 2.825, 10.987], [5.993, 4.238, 8.989], [3.995, 0.0, 12.984], [3.995, 1.412, 14.982], [5.993, 2.825, 14.982], [5.993, 4.238, 12.984], [3.995, 5.65, 0.999], [3.995, 7.062, 2.996], [5.993, 8.475, 2.996], [5.993, 9.888, 0.999], [3.995, 5.65, 4.994], [3.995, 7.062, 6.992], [5.993, 8.475, 6.992], [5.993, 9.888, 4.994], [3.995, 5.65, 8.989], [3.995, 7.062, 10.987], [5.993, 8.475, 10.987], [5.993, 9.888, 8.989], [3.995, 5.65, 12.984], [3.995, 7.062, 14.982], [5.993, 8.475, 14.982], [5.993, 9.888, 12.984], [7.941, 11.29, 16.911], [7.975, 1.396, 18.929], [1.996, 2.815, 18.917], [1.991, 4.258, 16.937], [7.987, 11.246, 20.918], [7.974, 1.394, 22.813], [1.953, 2.761, 22.826], [1.991, 4.259, 20.893], [7.988, 5.7, 16.914], [7.976, 7.093, 18.93], [1.991, 8.503, 18.964], [1.99, 9.884, 16.937], [7.943, 5.655, 20.916], [7.976, 7.095, 22.813], [1.997, 8.424, 22.782], [1.99, 9.883, 20.897], [4.045, 11.254, 16.95], [4.011, 1.396, 18.931], [5.995, 2.861, 18.965], [5.999, 4.256, 16.939], [3.997, 11.21, 20.883], [4.009, 1.4, 22.814], [6.035, 2.806, 22.782], [6.0, 4.257, 20.895], [3.997, 5.691, 16.908], [4.01, 7.093, 18.93], [6.0, 8.547, 18.917], [6.001, 9.881, 16.935], [4.044, 5.646, 20.922], [4.01, 7.095, 22.813], [5.993, 8.467, 22.825], [6.0, 9.883, 20.894], [7.941, 11.29, 24.738], [7.975, 1.396, 26.756], [1.996, 2.815, 26.743], [1.991, 4.258, 24.763], [7.987, 11.246, 28.745], [7.974, 1.394, 30.639], [1.953, 2.761, 30.652], [1.991, 4.259, 28.719], [7.988, 5.7, 24.74], [7.976, 7.093, 26.756], [1.991, 8.503, 26.791], [1.99, 9.884, 24.763], [7.943, 5.655, 28.742], [7.976, 7.095, 30.639], [1.997, 8.424, 30.609], [1.99, 9.883, 28.723], [4.045, 11.254, 24.776], [4.011, 1.396, 26.757], [5.995, 2.861, 26.791], [5.999, 4.256, 24.765], [3.997, 11.21, 28.709], [4.009, 1.4, 30.641], [6.035, 2.806, 30.609], [6.0, 4.257, 28.722], [3.997, 5.691, 24.734], [4.01, 7.093, 26.756], [6.0, 8.547, 26.744], [6.001, 9.881, 24.762], [4.044, 5.646, 28.748], [4.01, 7.095, 30.639], [5.993, 8.467, 30.651], [6.0, 9.883, 28.72]]}, "superlattice_after_relaxing": {"cell_A": [[7.99, 0.0, 0.0], [0.0, 11.3, 0.0], [0.0, 0.0, 31.633]], "symbols": ["Ge", "Ge", "Ge", "Ge", "Ge", "Ge", "Ge", "Ge", "Ge", "Ge", "Ge", "Ge", "Ge", "Ge", "Ge", "Ge", "Ge", "Ge", "Ge", "Ge", "Ge", "Ge", "Ge", "Ge", "Ge", "Ge", "Ge", "Ge", "Ge", "Ge", "Ge", "Ge", "Ge", "Ge", "Ge", "Ge", "Ge", "Ge", "Ge", "Ge", "Ge", "Ge", "Ge", "Ge", "Ge", "Ge", "Ge", "Ge", "Ge", "Ge", "Ge", "Ge", "Ge", "Ge", "Ge", "Ge", "Ge", "Ge", "Ge", "Ge", "Ge", "Ge", "Ge", "Ge", "Al", "As", "Al", "As", "Al", "P", "Al", "As", "Al", "As", "Al", "As", "Al", "P", "Al", "P", "Al", "As", "Al", "As", "Al", "As", "Al", "P", "Al", "As", "Al", "P", "Al", "P", "Al", "P", "Al", "As", "Al", "As", "Al", "P", "Al", "As", "Al", "As", "Al", "As", "Al", "P", "Al", "P", "Al", "As", "Al", "As", "Al", "As", "Al", "P", "Al", "As", "Al", "P", "Al", "P", "Al", "P"], "positions_A": [[7.988, 0.03, 0.996], [7.991, 1.518, 2.953], [1.998, 2.94, 2.985], [1.987, 4.268, 0.933], [7.99, 0.095, 4.955], [7.99, 1.503, 6.961], [1.998, 2.917, 6.987], [1.998, 4.327, 4.991], [7.99, 0.094, 8.963], [7.991, 1.508, 10.959], [1.998, 2.925, 10.984], [1.997, 4.333, 8.982], [7.99, 0.107, 12.958], [7.982, 1.433, 15.005], [1.999, 2.836, 14.924], [1.998, 4.343, 12.986], [7.989, 5.706, 0.998], [7.991, 7.165, 2.969], [1.994, 8.582, 2.984], [1.992, 9.892, 0.927], [7.99, 5.739, 4.963], [7.99, 7.155, 6.962], [1.997, 8.569, 6.98], [1.999, 9.982, 4.984], [7.99, 5.746, 8.963], [7.991, 7.154, 10.963], [1.997, 8.569, 10.983], [1.997, 9.98, 8.981], [7.988, 5.761, 12.968], [7.987, 7.102, 15.01], [1.998, 8.505, 14.927], [1.998, 9.993, 12.978], [3.997, -0.002, 1.048], [3.994, 1.515, 2.973], [5.992, 2.936, 2.973], [6.002, 4.27, 0.922], [3.995, 0.098, 4.972], [3.996, 1.505, 6.972], [5.993, 2.918, 6.981], [5.992, 4.327, 4.982], [3.995, 0.093, 8.968], [3.995, 1.509, 10.96], [5.993, 2.922, 10.981], [5.993, 4.332, 8.979], [3.996, 0.108, 12.955], [4.004, 1.431, 14.999], [5.992, 2.853, 14.921], [5.993, 4.346, 12.978], [3.996, 5.688, 0.981], [3.994, 7.163, 2.953], [5.996, 8.577, 2.986], [5.997, 9.894, 0.932], [3.995, 5.742, 4.956], [3.996, 7.156, 6.959], [5.993, 8.57, 6.986], [5.991, 9.981, 4.986], [3.995, 5.746, 8.961], [3.994, 7.154, 10.962], [5.993, 8.566, 10.996], [5.993, 9.979, 8.991], [3.998, 5.762, 12.969], [3.999, 7.102, 15.012], [5.993, 8.531, 14.971], [5.993, 9.995, 12.995], [7.937, 11.227, 16.957], [7.974, 1.304, 18.989], [1.997, 2.704, 18.941], [1.999, 4.182, 16.983], [7.987, 11.157, 20.961], [7.975, 1.314, 22.844], [1.953, 2.681, 22.834], [1.991, 4.178, 20.899], [7.99, 5.615, 16.966], [7.974, 7.01, 18.977], [1.994, 8.408, 18.989], [1.998, 9.848, 16.992], [7.942, 5.573, 20.952], [7.977, 7.014, 22.843], [1.998, 8.341, 22.8], [1.989, 9.798, 20.915], [4.049, 11.227, 16.945], [4.012, 1.304, 18.971], [5.994, 2.755, 19.0], [5.992, 4.186, 16.998], [3.997, 11.121, 20.914], [4.008, 1.32, 22.836], [6.035, 2.724, 22.798], [6.001, 4.176, 20.914], [3.996, 5.619, 16.973], [4.012, 7.011, 18.991], [5.996, 8.458, 18.939], [5.993, 9.833, 16.978], [4.044, 5.561, 20.964], [4.009, 7.013, 22.846], [5.993, 8.383, 22.837], [6.001, 9.799, 20.912], [7.942, 11.208, 24.761], [7.976, 1.314, 26.777], [1.996, 2.728, 26.742], [1.991, 4.176, 24.768], [7.988, 11.15, 28.756], [7.982, 1.328, 30.631], [1.946, 2.713, 30.658], [1.992, 4.175, 28.702], [7.988, 5.617, 24.764], [7.975, 7.014, 26.775], [1.992, 8.42, 26.789], [1.991, 9.806, 24.771], [7.945, 5.558, 28.75], [7.983, 7.013, 30.635], [1.998, 8.362, 30.614], [1.99, 9.797, 28.711], [4.045, 11.174, 24.796], [4.011, 1.315, 26.779], [5.996, 2.775, 26.79], [5.999, 4.176, 24.774], [3.997, 11.113, 28.723], [4.002, 1.346, 30.633], [6.043, 2.75, 30.615], [6.0, 4.171, 28.707], [3.997, 5.607, 24.759], [4.011, 7.013, 26.775], [5.999, 8.464, 26.731], [6.001, 9.804, 24.761], [4.042, 5.548, 28.755], [4.003, 7.011, 30.631], [5.993, 8.376, 30.612], [6.0, 9.797, 28.692]]}, "run_times": ["r²SCAN+rVV10 relaxation of a strained layer in VASP, 2 runs (4 to 32 atoms): 65 to 1,074 s each on 16 vCPUs (AMD EPYC, Intel Xeon).", "r²SCAN and HSE06 levels of a strained layer in VASP, 2 runs (4 to 32 atoms): 246 to 423 s each on 16 vCPUs (AMD EPYC, Intel Xeon).", "r²SCAN levels of a strained layer, without and with spin–orbit coupling, in VASP, 2 runs (4 to 32 atoms): 62 to 228 s each on 16 vCPUs (AMD EPYC, Intel Xeon).", "r²SCAN relaxation of the superlattice in VASP (128 atoms): 2,080 s on 60 vCPUs (AMD EPYC)."]}